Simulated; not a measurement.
{"formula": "Sr3Zn9Ga2", "space_group": "Immm", "property": "optical response and colour of a metal", "method": {"name": "r²SCAN", "program": "dft", "known_error": "In our tests on 21 metals, its reflectance near 633 nm missed the measured one by 4 percentage points in the median, but by 19 to 28 in copper, TiN and AuAl₂, and in an earlier test by 38 in VN."}, "notes": ["The spectrum is that of independent particles, without local fields or spin–orbit coupling. The free electrons' damping isn't calculated, but taken as 0.1 eV. The transitions between bands are smeared by 0.1 eV, and their lifetimes, which would smooth peaks and dips, are left out.", "A reflectance is a flat surface's at normal incidence, and the colour is that of its mirror reflection in daylight. They and ε are means over polarisations. The film is free-standing and has that mean ε, and the sunlight is AM1.5G. The sphere is far smaller than the wavelength, and a value for a range is a mean over photon energy.", "The lowest plasmon is taken as the first energy at which ε₁ rises through zero with an ε₂ under 2, or under 5 if that zero is sharp. The strongest peak of energy loss can lie far higher. Over 8 eV ε₁ often grazes zero, so the plasmon can be many eV wide, and another zero could have counted. Its energy hasn't been tested against measurement."], "values": {"unscreened_plasma_energy_of_free_electrons_eV": 4.42, "least_unscreened_plasma_energy_over_polarisations_eV": 3.93, "polarisation_of_plasmon_and_onset": "along a", "lowest_plasmon_eV": 11.77, "interband_onset_eV": null, "reflectance_percent": {"450 nm": 67, "550 nm": 68, "633 nm": 67, "650 nm": 67}, "permittivity_at_633_nm": {"ε1": -11, "ε2": 23}, "interband_ε2": {"0.5 eV": 74, "0.75 eV": 78, "1 eV": 49, "1.25 eV": 34, "1.5 eV": 31, "2 eV": 22, "3 eV": 9.4, "5 eV": 4.5}, "plasmonic_quality_−ε1/ε2_at_633_nm": 0.51, "colour_CIELAB": {"L*": 86, "a*": -1, "b*": 1, "C*": 1}, "sunlight_absorbed_by_an_opaque_piece_percent": 30, "daylight_through_a_10_nm_film_percent": 21, "width_of_hyperbolic_range_eV": 0.0, "absorption_of_a_small_sphere_in_water_um2_per_um3": {"400 to 700 nm": 16, "700 to 1350 nm": 3.8}, "mean_interband_ε2_from_800_to_2500_nm": 53}, "structure": {"cell": {"a": 4.387, "b": 9.792, "c": 13.074}, "sites": [["Sr", "2a", 0, 0, 0], ["Sr", "4i", 0, 0, 0.3036], ["Zn", "2d", 0.5, 0, 0.5], ["Zn", "8l", 0, 0.2835, 0.1277], ["Zn", "8l", 0, 0.3551, 0.3326], ["Ga", "4h", 0, 0.211, 0.5]], "relaxed_in": "r²SCAN", "starting_structure": "a calculated one from the Alexandria database"}, "ground_state": {"method": "r²SCAN", "program": "dft", "energy_above_hull_meV_per_atom": 94, "magnetic_order": "none"}, "notes_on_the_results": {"notes": ["The free electrons' plasma energy is 4.42 eV (5.0 along a, 3.9 along b and 4.3 along c). The plasmon is given for light polarised along a, where the crystal conducts best. With the transitions between bands, the lowest plasmon lies at 11.77 eV, where that polarisation's ε₁ rises through zero and ε₂, with the free electrons' part, is 0.55.", "For light polarised along a, the ε₂ of the transitions between bands is already over 1 at 0.3 eV, the lowest energy that is looked at, so no onset is given. A clear window, in which it stays under 1 just above the plasmon, is looked for only where the plasmon lies under 5 eV.", "At 633 nm, depending on the polarisation, it reflects 69% along a, 69% along b and 64% along c, a contrast of 5 points.", "The absorption of a small sphere of it in water has no strong, clear peak between 0.5 and 5 eV, but rises to 123 μm² per μm³ by 5 eV. The sphere's plasmon needs ε₁ near −3.5 and a small ε₂."]}, "run_times": {"this_property": ["r²SCAN single point with independent-particle optics (14 atoms, 288 k-points, 144-point k-mesh for the optics, 180 bands, k·p interpolation between the k-points): 33 s on 16 vCPUs (AMD EPYC)."]}}